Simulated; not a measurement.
{"formula": "HfReSi2", "space_group": "Pbam", "property": "Bader charges", "method": {"name": "r²SCAN, with Bader's analysis of the density", "program": "our DFT code", "known_error": "In our tests on over 100 crystals, our DFT code's and VASP's mean charges of an element differed by 0.01 e in the median, and by about 0.3 e at most, in perchlorates, where our DFT code's match a calculation with all the electrons."}, "notes": ["Sites are numbered by element in the order of the structure's list, and are given only where an element's atoms differ by 0.05 e or more.", "A Bader charge is not an oxidation state: in a salt it's usually smaller, and in an alloy it also counts how the atoms share the space.", "Our own script averages the atoms' charges, and gives any maximum of the density on a bond between two like atoms of a non-metal or metalloid to those atoms.", "Electrons between the atoms, as in an electride, count as an atom's unless the density has a maximum there.", "The values leave out spin–orbit coupling."], "structure": {"cell": {"a": 9.14, "b": 10.021, "c": 8.066}, "sites": [["Hf", "4g", 0.1704, 0.1792, 0], ["Hf", "8i", 0.1751, 0.4513, 0.2471], ["Re", "4e", 0, 0, 0.2443], ["Re", "8i", 0.0853, 0.7382, 0.2494], ["Si", "4g", 0.0342, 0.6145, 0], ["Si", "4g", 0.1309, 0.8978, 0], ["Si", "4h", 0.0351, 0.6148, 0.5], ["Si", "4h", 0.1229, 0.9048, 0.5], ["Si", "8i", 0.166, 0.1807, 0.3542]], "relaxed_in": "r²SCAN", "starting_structure": "a calculated one from the Materials Project"}, "values": {"mean_charges_e": {"Hf": 1.62, "Re": -0.93, "Si": -0.34}, "charges_of_unlike_sites_e": {"Re1": -0.84, "Re2": -0.98, "Si1": -0.66, "Si2": -0.72, "Si3": -0.21, "Si4": -0.1, "Si5": -0.19}, "mean_basin_volumes_Å3": {"Hf": 13.1, "Re": 18.5, "Si": 15.0}}, "ground_state": {"method": "r²SCAN", "program": "our DFT code", "energy_above_hull_meV_per_atom": 57, "magnetic_order": "none"}, "run_times": {"this_property": ["Our DFT code, r²SCAN single point with Bader charges (48 atoms, 120 k-points): 2.7 min on 16 vCPUs (Intel Xeon)."]}}